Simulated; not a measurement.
{"material": "amorphous SiO₂/largely crystalline HfO₂ with an oxide layer of 50% Sc and 50% Y", "family": "dipole layers between amorphous silica and largely crystalline hafnia", "design": {"dopant": "Y", "codopant": "Sc", "share": 50}, "added_cations_1e14_per_cm2": {"Sc": 3.63, "Y": 3.63}, "method": "Learned potentials made this structure. NEP89 quenched the two films, and PET-MAD relaxed them, and then, with every mass set to 25 u, melted the middle of the stack at 5000 K, held it at 3200 K for 4.5 ps, cooled it to 1400 K in 9 ps and then to 100 K, and relaxed it. r²SCAN at 500 eV (PAW, Γ point, dipole correction) then relaxed it for up to 12 steps, towards 0.12 eV/Å. Atoms tagged 0 stayed where the potentials put them, and those tagged 2 moved as one body. The undoped stacks' and crystalline oxides' values were calculated beforehand in the DFT code, with the same PAW files. A threshold shift is the vacuum step of a blank, which is the same stack with a layer of HfO₂, less this stack's.", "check_against_measurements": "This method missed its check: for six elements, differences between mean shifts were 0.32 V off, where 0.25 was allowed and predicting no change gives 0.44. That supports a large change's direction, and not its size. The other quantities are unchecked. Measured with Sc alone, in other stacks: −0.05 V for a whole film of its oxide, with fixed charge taken out (Adachi et al., ECS Transactions 11(4), 157, 2007). Measured with Y alone, in other stacks: −0.14 V for 0.1 nm of its oxide, and −0.22 V for 0.7 nm (Zheng et al., IEEE Transactions on Electron Devices, 2022).", "limits": "There is no silicon channel, gate metal or fixed charge, and the layer was put at the interface by hand. The potentials have no explicit long-range electrostatics. PET-MAD's energies favour large dipoles more than r²SCAN's do, so it probably exaggerates differences between layers. The slab's free faces can set its gap. The melt's height is fixed by an assumed volume for each oxide, which the added thickness mostly repeats.", "note": "This is one small glass. Its step scatters from glass to glass by 0.6 to 1.2 V, depending on the layer, so only the mean of many is a prediction. A state's shares are as the DFT code divides it among the atoms, and another division would give other shares.", "zero_of_the_shifts": "The blank only adds HfO₂ to HfO₂, which should shift nothing, yet its vacuum step lies 0.26 ± 0.05 V from that of the stack with no layer, for an unknown cause. So the zero of these shifts is unsure by about that much, and those from the blank were mostly more negative than the measured ones.", "threshold_shift_of_all_cells_V": {"mean": -0.287, "standard_error": 0.081, "cells": 128, "mean_from_the_stack_with_no_layer": -0.023}, "r2SCAN": {"vacuum_step_hafnia_less_silica_eV": -0.627, "slab_gap_eV": 4.077, "highest_filled_state_shares": {"Si": 0.0, "O": 0.95, "Hf": 0.05, "Y": 0.0, "Sc": 0.0}, "lowest_empty_state_shares": {"Si": 0.01, "O": 0.43, "Hf": 0.39, "Y": 0.03, "Sc": 0.14}, "threshold_shift_V": -1.348, "largest_force_left_eV_per_angstrom": 0.045, "dopants": {"Sc": {"effective_coordination_number": 5.34, "oxygen_bond_angstrom": 2.118, "share_of_its_oxygens_on_Si": 0.57, "share_of_its_oxygens_on_Hf": 0.57}, "Y": {"effective_coordination_number": 5.14, "oxygen_bond_angstrom": 2.265, "share_of_its_oxygens_on_Si": 0.52, "share_of_its_oxygens_on_Hf": 0.62}}, "Si_O_Si_bridges": 39, "oxygens_on_one_Si": 18, "O_O_bonds": 0}, "structure_from_the_learned_potentials": {"cell_angstrom": [10.5, 10.5, 29.0], "elements": "Si Si O O O Si O Si Si O O Si O O Si O O O O O O Si O O Si Si Si Si O O O Si O O O O Si O Si O O O O O Si O O O Si O O Si O Si O O Si O O O Si O Si O O O O O Si O Si O O O O Hf O Hf O Hf O O Hf O Hf Hf O O Hf O O O Hf O Hf O Hf O O O Hf O Hf O Hf Hf O Hf O O O O O O O O O O O O Hf O O O O Hf Hf O O Hf O O O Hf Hf Hf O Hf O O Hf O O O O Y Sc Y Sc O O O O Y O O Sc Sc O Y O O O O", "tags": "01101100010001111011011010111101100111011111110010010011101000001100010021211111222212222112121221111122111221211121212122121212122221222111221111111111111111111111", "positions_angstrom": [[5.265, 9.789, 6.225], [7.433, 5.811, 9.246], [1.365, 7.129, 18.815], [4.364, 3.748, 6.63], [8.449, 5.236, 10.388], [3.081, 2.664, 14.989], [2.082, 4.79, 7.28], [4.171, 7.804, 8.238], [0.012, 1.104, 6.952], [4.006, 8.544, 14.347], [4.382, 6.175, 7.958], [0.307, 8.926, 5.96], [2.952, 1.602, 7.435], [1.181, 1.579, 12.025], [9.76, 7.757, 11.141], [7.935, 10.272, 11.343], [6.328, 2.645, 16.371], [5.263, 8.869, 7.602], [0.064, 3.828, 11.274], [0.151, 8.888, 11.822], [6.665, 4.502, 8.75], [5.217, 7.404, 10.966], [1.807, 2.937, 9.158], [0.81, 10.486, 6.063], [10.459, 2.6, 12.299], [8.231, 9.89, 6.197], [1.549, 6.507, 17.264], [7.371, 9.058, 12.214], [1.535, 4.906, 17.615], [1.459, 7.352, 13.437], [0.596, 0.721, 8.45], [7.635, 1.366, 11.597], [0.212, 7.323, 16.716], [3.448, 6.298, 5.589], [4.139, 8.991, 5.299], [8.368, 7.704, 12.124], [1.176, 8.913, 13.083], [7.343, 2.189, 10.219], [2.056, 1.378, 8.768], [4.8, 6.515, 12.259], [9.242, 8.322, 9.753], [9.042, 1.881, 12.176], [6.433, 6.809, 10.048], [6.437, 1.441, 12.692], [10.038, 4.948, 10.284], [2.412, 9.827, 12.522], [1.498, 8.148, 5.169], [10.365, 4.466, 8.756], [10.064, 4.246, 14.883], [6.758, 9.815, 5.538], [2.825, 8.132, 7.38], [6.16, 3.211, 9.685], [8.307, 6.558, 8.05], [2.994, 7.885, 5.772], [4.104, 7.899, 9.868], [2.644, 0.57, 10.043], [2.519, 0.746, 11.665], [8.932, 0.849, 6.589], [0.094, 6.385, 10.886], [9.318, 9.075, 5.271], [3.603, 5.219, 6.85], [0.397, 2.699, 6.841], [4.455, 2.186, 7.236], [5.073, 0.924, 6.399], [5.393, 3.691, 11.019], [0.032, 3.147, 13.791], [5.297, 2.321, 8.635], [10.45, 8.149, 7.378], [1.056, 3.74, 7.95], [3.897, 1.3, 12.251], [9.045, 8.014, 8.208], [8.076, 9.159, 7.63], [2.213, 5.74, 23.771], [5.797, 10.013, 20.13], [9.208, 5.74, 23.768], [7.474, 0.67, 19.578], [3.725, 9.992, 17.316], [4.424, 6.119, 19.698], [5.571, 10.154, 15.536], [7.321, 4.582, 19.541], [9.202, 2.93, 23.827], [2.207, 0.489, 23.777], [0.459, 1.781, 23.405], [0.463, 0.528, 21.822], [7.589, 6.993, 17.647], [9.215, 9.619, 22.308], [9.213, 0.491, 23.779], [0.459, 3.254, 22.019], [3.96, 7.03, 23.403], [7.114, 2.594, 19.116], [4.018, 7.964, 19.057], [5.71, 8.179, 23.83], [7.478, 9.535, 15.935], [5.706, 0.489, 23.764], [4.359, 8.341, 16.298], [7.468, 0.522, 21.821], [2.211, 4.367, 22.3], [9.146, 6.61, 18.934], [2.595, 4.662, 20.073], [9.242, 1.368, 18.699], [5.512, 4.494, 16.284], [4.051, 1.676, 18.607], [9.206, 4.365, 22.302], [7.446, 5.776, 21.821], [10.191, 8.411, 18.676], [3.922, 9.945, 19.362], [2.799, 6.975, 16.345], [5.703, 4.369, 22.304], [2.213, 2.932, 23.828], [9.342, 9.734, 20.116], [2.21, 8.182, 23.829], [6.741, 0.412, 17.672], [2.091, 9.99, 20.162], [1.297, 2.49, 19.081], [7.465, 8.5, 22.018], [7.226, 4.936, 17.386], [5.706, 5.737, 23.782], [9.145, 4.194, 20.223], [3.948, 0.52, 21.816], [4.358, 5.02, 18.007], [5.711, 9.611, 22.3], [5.703, 2.93, 23.828], [8.595, 8.843, 17.594], [3.961, 8.496, 22.011], [4.258, 1.521, 14.743], [3.955, 1.78, 23.397], [2.95, 3.436, 18.467], [3.957, 3.244, 22.003], [6.401, 6.534, 19.241], [7.46, 7.029, 23.405], [0.463, 8.5, 22.008], [0.465, 5.777, 21.816], [7.453, 3.25, 22.009], [0.458, 0.789, 19.632], [0.463, 7.033, 23.399], [2.212, 9.618, 22.302], [3.965, 5.773, 21.82], [4.991, 1.207, 16.804], [5.523, 4.404, 20.292], [9.517, 3.429, 16.167], [7.456, 1.783, 23.399], [9.215, 8.18, 23.831], [6.025, 4.281, 14.225], [8.697, 0.632, 15.843], [5.844, 8.779, 11.659], [3.263, 6.275, 13.998], [10.201, 7.02, 14.818], [6.95, 6.213, 13.879], [8.189, 2.262, 17.088], [0.789, 5.325, 15.075], [5.234, 6.365, 15.436], [1.748, 1.925, 15.401], [8.111, 7.47, 15.48], [0.421, 5.159, 19.582], [6.165, 8.277, 17.103], [8.971, 5.333, 14.233], [4.895, 10.293, 13.595], [5.09, 2.996, 12.826], [0.641, 10.095, 17.954], [0.342, 0.456, 15.94], [3.742, 3.219, 16.433], [0.382, 9.377, 14.426], [7.076, 9.299, 13.775], [3.282, 3.856, 13.902]]}, "structure_after_r2SCAN": {"cell_angstrom": [10.5, 10.5, 29.0], "elements": "Si Si O O O Si O Si Si O O Si O O Si O O O O O O Si O O Si Si Si Si O O O Si O O O O Si O Si O O O O O Si O O O Si O O Si O Si O O Si O O O Si O Si O O O O O Si O Si O O O O Hf O Hf O Hf O O Hf O Hf Hf O O Hf O O O Hf O Hf O Hf O O O Hf O Hf O Hf Hf O Hf O O O O O O O O O O O O Hf O O O O Hf Hf O O Hf O O O Hf Hf Hf O Hf O O Hf O O O O Y Sc Y Sc O O O O Y O O Sc Sc O Y O O O O", "tags": "01101100010001111011011010111101100111011111110010010011101000001100010021211111222212222112121221111122111221211121212122121212122221222111221111111111111111111111", "positions_angstrom": [[5.265, 9.789, 6.225], [7.483, 5.78, 9.249], [1.929, 7.348, 18.627], [4.364, 3.748, 6.63], [8.52, 5.237, 10.403], [3.501, 2.858, 14.932], [2.082, 4.79, 7.28], [4.171, 7.804, 8.238], [0.012, 1.104, 6.952], [4.393, 8.802, 14.284], [4.382, 6.175, 7.958], [0.307, 8.926, 5.96], [2.952, 1.602, 7.435], [1.475, 1.74, 11.948], [9.952, 7.871, 11.031], [8.203, 10.389, 11.207], [6.862, 2.895, 16.179], [5.263, 8.869, 7.602], [0.318, 4.043, 11.306], [0.403, 8.964, 11.685], [6.665, 4.502, 8.75], [5.38, 7.522, 10.912], [1.798, 2.933, 9.155], [0.81, 10.486, 6.063], [10.733, 2.727, 12.221], [8.231, 9.89, 6.197], [2.09, 6.7, 17.096], [7.604, 9.175, 12.046], [2.122, 5.107, 17.428], [1.83, 7.493, 13.268], [0.596, 0.721, 8.45], [7.895, 1.476, 11.474], [0.738, 7.464, 16.534], [3.448, 6.298, 5.589], [4.139, 8.991, 5.299], [8.581, 7.8, 12.013], [1.458, 9.024, 12.924], [7.457, 2.234, 10.102], [2.056, 1.378, 8.768], [5.052, 6.673, 12.234], [9.316, 8.44, 9.703], [9.324, 2.035, 11.94], [6.534, 6.854, 9.988], [6.762, 1.56, 12.627], [10.125, 5.019, 10.265], [2.665, 9.951, 12.402], [1.498, 8.148, 5.169], [10.365, 4.466, 8.756], [10.51, 4.418, 14.75], [6.758, 9.815, 5.538], [2.825, 8.132, 7.38], [6.208, 3.2, 9.648], [8.307, 6.558, 8.05], [2.994, 7.885, 5.772], [4.183, 7.937, 9.865], [2.78, 0.605, 9.979], [2.795, 0.874, 11.591], [8.932, 0.849, 6.589], [0.21, 6.49, 10.695], [9.318, 9.075, 5.271], [3.603, 5.219, 6.85], [0.397, 2.699, 6.841], [4.455, 2.186, 7.236], [5.073, 0.924, 6.399], [5.505, 3.746, 10.976], [0.288, 3.171, 13.749], [5.297, 2.321, 8.635], [10.45, 8.149, 7.378], [1.056, 3.74, 7.95], [4.192, 1.397, 12.141], [9.045, 8.014, 8.208], [8.076, 9.159, 7.63], [2.882, 6.031, 23.553], [6.458, 10.25, 19.928], [9.877, 6.031, 23.55], [8.123, 0.91, 19.358], [4.292, 10.267, 17.16], [5.045, 6.389, 19.489], [6.08, 10.408, 15.374], [7.976, 4.866, 19.322], [9.871, 3.221, 23.609], [2.876, 0.78, 23.559], [1.128, 2.072, 23.187], [1.132, 0.819, 21.604], [8.157, 7.245, 17.419], [9.884, 9.91, 22.09], [9.882, 0.782, 23.561], [1.128, 3.545, 21.801], [4.63, 7.32, 23.186], [7.798, 2.848, 18.9], [4.626, 8.212, 18.741], [6.379, 8.47, 23.613], [7.987, 9.766, 15.7], [6.375, 0.78, 23.546], [4.884, 8.564, 16.213], [8.137, 0.813, 21.603], [2.88, 4.658, 22.082], [9.689, 6.824, 18.738], [3.225, 4.919, 19.897], [9.887, 1.542, 18.401], [6.036, 4.729, 16.137], [4.683, 1.892, 18.483], [9.875, 4.656, 22.084], [8.115, 6.067, 21.604], [10.747, 8.61, 18.477], [4.571, 10.214, 19.182], [3.315, 7.187, 16.171], [6.372, 4.66, 22.086], [2.882, 3.223, 23.61], [9.978, 9.985, 19.906], [2.88, 8.473, 23.612], [7.322, 0.672, 17.473], [2.744, 10.248, 19.958], [1.908, 2.722, 18.921], [8.134, 8.791, 21.801], [7.757, 5.21, 17.171], [6.375, 6.028, 23.564], [9.783, 4.434, 20.02], [4.617, 0.811, 21.598], [4.921, 5.258, 17.829], [6.38, 9.902, 22.082], [6.372, 3.221, 23.61], [9.201, 9.088, 17.34], [4.63, 8.787, 21.793], [4.687, 1.748, 14.606], [4.624, 2.071, 23.18], [3.57, 3.638, 18.343], [4.626, 3.535, 21.785], [6.989, 6.809, 19.027], [8.129, 7.32, 23.188], [1.132, 8.791, 21.791], [1.134, 6.068, 21.599], [8.122, 3.541, 21.791], [1.098, 0.99, 19.407], [1.132, 7.324, 23.182], [2.881, 9.909, 22.084], [4.634, 6.064, 21.602], [5.552, 1.446, 16.63], [6.178, 4.674, 20.065], [10.023, 3.74, 16.122], [8.125, 2.074, 23.182], [9.884, 8.47, 23.613], [6.43, 4.483, 14.05], [9.187, 0.871, 15.582], [6.082, 8.916, 11.484], [3.616, 6.428, 13.952], [10.638, 7.173, 14.664], [7.388, 6.398, 13.731], [8.72, 2.476, 16.891], [1.273, 5.46, 14.836], [5.758, 6.602, 15.305], [2.187, 2.113, 15.369], [8.623, 7.686, 15.266], [1.054, 5.36, 19.394], [6.743, 8.552, 16.912], [9.41, 5.491, 14.095], [5.258, 10.472, 13.498], [5.407, 3.136, 12.815], [1.27, 10.245, 17.766], [0.796, 0.588, 15.792], [4.259, 3.412, 16.321], [0.679, 9.476, 14.277], [7.374, 9.406, 13.608], [3.663, 4.035, 13.834]]}, "run_times": ["melt and quench of 2 cells with the learned potential PET-MAD, 64 runs (164 atoms): 2,066 to 5,312 s each on 4 vCPUs (AMD EPYC, Intel Xeon).", "r²SCAN relaxation, 128 runs (164 atoms): 88 to 698 s each on 16 vCPUs (AMD EPYC, Intel Xeon).", "HSE06 single point, 4 runs (164 atoms): 453 to 908 s each on 16 vCPUs (AMD EPYC, Intel Xeon)."]}